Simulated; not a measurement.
{"formula": "FrSbO3", "space_group": "R-3", "property": "one free layer's structure and bands, and the energy to peel it off the crystal", "method": {"name": "r²SCAN+rVV10, with HSE06 for the gap that is marked so", "program": "dft", "known_error": "In our tests its exfoliation energies lay within the wide scatter of measurements for three crystals and 35% under the one measurement for a fourth, the gaps of 11 monolayers were on average a fifth narrower than tunnelling spectra give on a substrate (which itself narrows them), and the ionisation energies of three dichalcogenides were within 0.15 eV of the usual values on a substrate, so that with the narrow gaps their affinities came out 0.4 to 0.6 eV too large, while wide-gap BN's ionisation energy was 1.5 eV too small. Those tests were all without HSE06."}, "notes": ["The layer's other figures leave out spin–orbit coupling.", "The layer was relaxed with about 14 Å of vacuum between its images, keeping its symmetry, and wasn't tested for distortions or unstable vibrations. Its cell is converged to about 0.3% by its stress, with any steps made between relaxations in fixed cells.", "The space group and the ground state are the bulk crystal's, as are the sizes of the errors in the later notes, though their warnings about the method hold for the layer too.", "The remaining notes are on the crystal's structure and ground state.", "Nearly all the compounds of Fr from which the hull is built are copies of like elements' compounds, so a missing competing phase is likelier than usual.", "The gap in r²SCAN+rVV10 is typically 20 to 30% too narrow, by our tests."], "caution": "Some of these results are doubtful; see the notes after them.", "structure": {"free_layer": {"layer_group_in_its_standard_setting": "p-31m", "cell": {"a": 5.373, "b": 5.373, "gamma": 120.0}, "columns": ["element", "x", "y", "height_Å"], "atoms": [["Fr", 0.0, 0.0, -2.974], ["Fr", 0.0, 0.0, 2.974], ["Sb", 0.3333, 0.6667, 0.0], ["Sb", 0.6667, 0.3333, 0.0], ["O", 0.0, 0.3966, -1.136], ["O", 0.3966, 0.0, -1.136], ["O", 0.6035, 0.6035, -1.136], ["O", 0.0, 0.6035, 1.136], ["O", 0.3966, 0.3966, 1.136], ["O", 0.6035, 0.0, 1.136]], "relaxed_in": "r²SCAN+rVV10"}, "bulk_crystal": {"cell": {"a": 5.394, "c": 25.572}, "sites": [["Fr", "6c", 0, 0, 0.1152], ["Sb", "6c", 0, 0, 0.3334], ["O", "18f", 0.0002, 0.3996, 0.9555]], "relaxed_in": "r²SCAN+rVV10", "starting_structure": "a guess, made by putting other elements into another crystal's structure, with its cell estimated from like compounds, by learned potentials and a fit to DFT's volumes"}}, "values": {"exfoliation_energy_meV_per_Å2": 9.4, "exfoliation_energy_meV_per_atom": 24, "layer_band_gap_eV": 3.25, "layer_gap_is_direct": false, "layer_least_direct_gap_eV": 3.47, "layer_valence_top_at": "K", "layer_conduction_bottom_at": "Γ", "layer_band_gap_hse06_eV": 3.88, "layer_band_gap_with_spin_orbit_eV": 3.23, "layer_ionisation_energy_eV": 4.0, "layer_electron_affinity_eV": 0.75, "layer_magnetic_order": "none", "layer_thickness_between_outermost_nuclei_Å": 5.95, "layer_strain_when_freed_percent": -0.4, "layer_spacing_in_the_crystal_Å": 8.52, "shortest_contact_between_layers_Å": 4.08}, "ground_state": {"method": "r²SCAN+rVV10", "program": "dft", "energy_above_hull_meV_per_atom": 0, "magnetic_order": "none"}, "notes_on_the_results": {"notes": ["Where the edges lie is less sure than the gap, since other valleys may come close.", "In HSE06, by the DFT code, at the same positions and without spin–orbit coupling, the layer's gap is 3.88 eV, indirect by 0.21 eV. The crystal's gap in HSE06 is 4.19 eV.", "In the DFT code's r²SCAN+rVV10, the layer's gap is 3.23 eV with spin–orbit coupling and 3.25 eV without.", "The lowest empty level lies so near the vacuum's that it may be a diffuse state, which spreads out from the layer's faces. Its depth, and so the gap and the affinity, can depend much on the functional.", "The shortest contact between the crystal's layers is Fr–Fr, which may be partly a chemical bond, unlike those in the van der Waals crystals of our tests."]}, "run_times": {"this_property": ["r²SCAN+rVV10 single point, 4 runs (10 atoms): from 17 s (25 k-points, cell with vacuum) to 43 s (100 k-points) on 4 vCPUs (Intel Xeon), summing to 2.2 min.", "r²SCAN+rVV10 single point (10 atoms, 100 k-points): 11 s on 16 vCPUs (AMD EPYC).", "r²SCAN+rVV10 relaxation in a fixed cell, 3 runs (10 atoms, 25 k-points, cell with vacuum): from 65 s (4 steps) to 2.7 min (5 steps) on 4 vCPUs (Intel Xeon), summing to 5.7 min.", "r²SCAN+rVV10 single point with band energies, 2 runs (10 atoms, 25 k-points, bands at 39 k-points, cell with vacuum): 9 to 15 s each on 16 vCPUs.", "r²SCAN+rVV10 single point with band energies, 2 runs (10 atoms, 25 k-points, bands at 25 k-points, cell with vacuum): 31 to 34 s each on 4 vCPUs (Intel Xeon).", "HSE06 single point with band energies, 2 runs (10 atoms, bands at 2 k-points): 15 s (32 k-points) and 19 s (16 k-points, cell with vacuum) on 16 vCPUs.", "r²SCAN+rVV10+SOC single point with band energies (10 atoms, 16 k-points, bands at 10 k-points, cell with vacuum): 55 s on 16 vCPUs (Intel Xeon).", "Together these used 69 vCPU-minutes."]}}